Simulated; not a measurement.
{"formula": "CuAl2", "space_group": "I4/mcm", "property": "the elastic constants, and the bulk, shear and Young's moduli", "method": {"name": "small strains, starting from the crystal as relaxed in RPBE", "program": "our DFT code", "run_in": "RPBE", "as_run": ["Our DFT code strained the relaxed crystal, in RPBE."], "in_general": "The cell is strained slightly along each independent direction, its atoms are relaxed, and the elastic constants are read from the stresses, in the ground state's own method and magnetic order. The moduli are Hill's means for a dense polycrystal at 0 K. They say how a perfect crystal gives at first, and nothing of when it yields or breaks. Our DFT code, VASP or ABINIT gives the forces and stresses, and our own scripts fit the constants to them. Outside our DFT code they also relax the atoms, and they correct VASP's stress for its cutoff."}, "notes": ["Our DFT code strained the relaxed crystal, in RPBE."], "structure": {"cell": {"a": 6.1, "c": 4.921}, "sites": [["Cu", "4a", 0, 0, 0.25], ["Al", "8h", 0.1585, 0.6585, 0]], "relaxed_in": "RPBE", "starting_structure": "a measured one from the Crystallography Open Database"}, "values": {"bulk_modulus_in_GPa": 95, "shear_modulus_in_GPa": 36, "Young's_modulus_in_GPa": 97}, "notes_on_the_results": {"notes": ["Elastic constants in GPa (atoms relaxed under strains of about 2%, x along a and y in the plane of a and b): C₁₁ = 162, C₁₂ = 69.6, C₁₃ = 56.1, C₃₃ = 165, C₄₄ = 25.0, C₆₆ = 39.4.", "A polycrystal, by Hill's mean: bulk modulus 94.7 GPa, shear modulus 36.4 GPa, Young's modulus 96.8 GPa, Poisson's ratio 0.33."]}, "run_times": {"this_calculation": ["Our DFT code, RPBE relaxation in a fixed cell for the elastic constants, 4 runs (6 atoms, 14×14×14 k-mesh): from 8 s (3 steps) to 25 s (4 steps) on 16 vCPUs, summing to 61 s."]}}